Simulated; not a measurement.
{"formula": "C4H10CuN2O4", "space_group": "C2/m", "property": "magnetic ground state among collinear orders", "method": {"name": "r²SCAN+rVV10", "program": "dft", "known_error": "On insulators without a U in our tests, it told rightly whether a magnet has a net moment or is an antiferromagnet in 124 of 135, missed measured ordered moments by 0.4 μB on average, and gave an order to 9 of 22 that really have none. Its competing phases and elements may have used one too. Put on one zero, their energies agreed within 0.13 meV per atom in nine of ten, but about one magnetic run in fifty ended in another state."}, "notes": ["The moments are spins alone, and a site's is that within a sphere whose radius is about 0.4 of its atom's shortest bond.", "A label such as O2 counts that element's sites, in the structure's order.", "r²SCAN binds monovalent Cu in oxides too weakly against divalent Cu and the metal, by about 0.1 eV for each Cu atom in our test against measurement. So it makes Cu₂O unstable against CuO and Cu, though the real one is stable.", "Without a U, the gap in r²SCAN+rVV10 of a compound with moments on an open d shell can be several times too narrow."], "caution": "Some of these results are doubtful; see the notes after them.", "values": {"magnetic_order": "antiferromagnetic", "kind_of_order_is_decided_in_this_method": true, "net_moment_μB_per_formula_unit": 0.0, "site_moments_μB": {"Cu": [0.66, -0.66], "O2": [0.06, -0.06], "O4": [0.07, -0.07]}, "list_of_orders": [{"order": "the ground state's order (spins opposed in none of the Cu–Cu pairs at 3.55 Å, half at 5.64 Å and half at 6.29 Å)", "energy_meV_per_magnetic_atom": -3.1}, {"order": "spins opposed in all of the Cu–Cu pairs at 3.55 Å, half at 5.64 Å and half at 6.29 Å", "energy_meV_per_magnetic_atom": -1.9}, {"order": "spins opposed in none of the Cu–Cu pairs at 3.55 Å, all at 5.64 Å and none at 6.29 Å", "energy_meV_per_magnetic_atom": -1.0}, {"order": "spins opposed in none of the Cu–Cu pairs at 3.55 Å, none at 5.64 Å and all at 6.29 Å", "energy_meV_per_magnetic_atom": -0.6}, {"order": "parallel spins", "energy_meV_per_magnetic_atom": 0}]}, "structure": {"cell": {"a": 13.462, "b": 7.116, "c": 8.652, "beta": 124.09}, "sites": [["N", "8j", 0.1667, 0.2236, 0.1714], ["H", "8j", 0.0853, 0.3785, 0.6728], ["H", "8j", 0.109, 0.1207, 0.5517], ["H", "8j", 0.0884, 0.1721, 0.1467], ["H", "8j", 0.1813, 0.1582, 0.0809], ["H", "8j", 0.2311, 0.1774, 0.3026], ["Cu", "4i", 0.341, 0, 0.8554], ["C", "4i", 0.067, 0, 0.5719], ["C", "4i", 0.1002, 0, 0.7709], ["C", "4i", 0.4352, 0, 0.6519], ["C", "4i", 0.473, 0, 0.3962], ["O", "4i", 0.0208, 0, 0.8023], ["O", "4i", 0.2129, 0, 0.9034], ["O", "4i", 0.3256, 0, 0.5277], ["O", "4i", 0.478, 0, 0.8264]], "relaxed_in": "r²SCAN+rVV10", "starting_structure": "a measured one from the Crystallography Open Database"}, "ground_state": {"method": "r²SCAN+rVV10", "program": "dft", "energy_above_hull_meV_per_atom": 97}, "notes_on_the_results": {"notes": ["By their coarse meshes of k-points, the list's energies can be several meV off.", "Its volume ends 6% smaller than in the measured structure from which it began. The calculation leaves out thermal and zero-point expansion.", "Spins are parallel out to 3.55 Å, and opposed in half of the Cu–Cu pairs at 5.64 Å and in half at 6.29 Å. The spins form alternating (1 1 −1) layers, 5.5 Å apart.", "This is the lowest state found from 11 collinear starts. The list's distances and energies, per Cu, are from rougher runs with fewer k-points, on the structure relaxed from parallel spins. With the full k-points, and relaxed only where that promised a gain, this state lies 3.1 meV per Cu below parallel spins. Relaxing this order promised next to no gain, so its structure is the one to which the parallel start relaxed. The list leaves out further states, from −0.4 up."]}}